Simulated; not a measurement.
{"series": "H in the O vacancy → the vacancy + H on a nearby anion, in a cell of charge +1, at the vacancy that O109 leaves in a stack of amorphous Al₂O₃ on amorphous InGa₃Zn₂O₈, and in stacks made from the same glass, by the channel's share of In among In and Ga", "what_changes": "the channel's share of In among In and Ga, and with it the glass's own bonds and built-in field, as it rearranged when its cations were replaced. So a change between members is partly an accident of this small cell, and needn't have the sign of the mean over a film", "about": "These values are gathered from the members' own records, and the series may have further members that aren't given here. A pair of members is compared in the methods that have both. The methods disagree on it if two put it in opposite orders, each by more than any stated margin, and it's otherwise too close to tell if one is within that margin. Signs are counted likewise. A percentage is null where the mean size is within the margin. Agreement between methods doesn't show that they're right.", "quantities": [{"quantity": "the barrier from the start, in eV", "methods_and_checks": ["Plane-wave PAW DFT, with waves that fade out about a cutoff of 510 eV and end at 561, the one k-point (¼, ¼, ¼) and 0.01 eV of Gaussian smearing. A learned potential proposed each route, and r²SCAN and HSE06 each relaxed its ends and its elastic band, unless a member's note says otherwise. The other hybrids are single points on HSE06's path, and the other functionals on r²SCAN's. Each member has its own lowest route, so the partner atoms can differ, as well as what the series changes. A route has a start and an end. Each is this route's own local minimum, with the reactants or the products side by side, and their lowest form can lie well under it. Against 10 measured activation energies of H₂'s reaction with dangling bonds and of the H's loss, with zero-point terms, HSE06 was 0.35 eV off on average (16% of their size). That missed our marks, but beat predicting no change between like cases. The others' mean misses were: HISS 0.36 eV (17%), r²SCAN 0.39 eV (18%). At the Si and Ge of a channel, its barriers counted from H₂ in the gas were on average 0.33 eV too low (21%), and its energies to free an H atom 0.48 eV too high (18%). Some of the measured barriers count from H₂ dissolved in the oxide, which could move that first error by 0.1 eV (6%) either way. Those are all in Si, SiGe, SiC or SiO₂, and no other material's, passivant's or step's energy was checked."], "members": [{"member": "25%: a vacancy of O, with amorphous InGa₃Zn₂O₈", "note": "In HSE06 and r²SCAN the program warned that an end may lie above its minimum, which would make the barrier from it too low. In HSE06 and r²SCAN the path dips at least 0.06 eV under its end on that side of the top, so the barrier from that dip is higher. The two paths differ in whether Zn49–O80, Zn42–O195, Zn49–Zn55, Zn49–O88 and Ga32–O135 change, so some of the functionals' spread may come from that.", "HSE06": 1.75, "HISS": 1.93, "r²SCAN": 1.69}, {"member": "50%: a vacancy of O, with amorphous InGaZnO₄", "note": "In r²SCAN another route's end, with the products placed otherwise, lies 0.31 eV under this one's, so the barrier from there is that much higher.", "HSE06": 1.55, "HISS": 1.8, "r²SCAN": 1.49}, {"member": "75%: a vacancy of O, with amorphous In₃GaZn₂O₈", "HSE06": 1.65, "HISS": 1.94, "r²SCAN": 1.52}], "agreement": {"margin": 0.05, "all methods": {"on_each_member's_sign": {"agree": 3, "disagree": 0}, "on_each_pair's_order": {"agree": 1, "disagree": 0, "too_close_to_tell": 2}}, "HISS against HSE06": {"on_each_member's_sign": {"agree": 3, "disagree": 0}, "on_each_pair's_order": {"agree": 2, "disagree": 0, "too_close_to_tell": 1}, "mean_difference": 0.24, "mean_absolute_difference_as_percent_of_the_mean_size": 14.5, "mean_absolute_difference_in_changes_between_members_as_percent_of_their_mean_size": 55.0}, "r²SCAN against HSE06": {"on_each_member's_sign": {"agree": 3, "disagree": 0}, "on_each_pair's_order": {"agree": 2, "disagree": 0, "too_close_to_tell": 1}, "mean_difference": -0.0833, "mean_absolute_difference_as_percent_of_the_mean_size": 5.1, "mean_absolute_difference_in_changes_between_members_as_percent_of_their_mean_size": 35.0}}}, {"quantity": "the reverse barrier, in eV", "methods_and_checks": ["Plane-wave PAW DFT, with waves that fade out about a cutoff of 510 eV and end at 561, the one k-point (¼, ¼, ¼) and 0.01 eV of Gaussian smearing. A learned potential proposed each route, and r²SCAN and HSE06 each relaxed its ends and its elastic band, unless a member's note says otherwise. The other hybrids are single points on HSE06's path, and the other functionals on r²SCAN's. Each member has its own lowest route, so the partner atoms can differ, as well as what the series changes. A route has a start and an end. Each is this route's own local minimum, with the reactants or the products side by side, and their lowest form can lie well under it. Against 10 measured activation energies of H₂'s reaction with dangling bonds and of the H's loss, with zero-point terms, HSE06 was 0.35 eV off on average (16% of their size). That missed our marks, but beat predicting no change between like cases. The others' mean misses were: HISS 0.36 eV (17%), r²SCAN 0.39 eV (18%). At the Si and Ge of a channel, its barriers counted from H₂ in the gas were on average 0.33 eV too low (21%), and its energies to free an H atom 0.48 eV too high (18%). Some of the measured barriers count from H₂ dissolved in the oxide, which could move that first error by 0.1 eV (6%) either way. Those are all in Si, SiGe, SiC or SiO₂, and no other material's, passivant's or step's energy was checked."], "members": [{"member": "25%: a vacancy of O, with amorphous InGa₃Zn₂O₈", "note": "In HSE06 and r²SCAN the program warned that an end may lie above its minimum, which would make the barrier from it too low. In HSE06 and r²SCAN the path dips at least 0.06 eV under its end on that side of the top, so the barrier from that dip is higher. The two paths differ in whether Zn49–O80, Zn42–O195, Zn49–Zn55, Zn49–O88 and Ga32–O135 change, so some of the functionals' spread may come from that.", "HSE06": 1.59, "HISS": 1.63, "r²SCAN": 1.46}, {"member": "50%: a vacancy of O, with amorphous InGaZnO₄", "note": "In r²SCAN another route's end, with the products placed otherwise, lies 0.31 eV under this one's, so the barrier from there is that much higher.", "HSE06": 0.98, "HISS": 1.06, "r²SCAN": 0.83}, {"member": "75%: a vacancy of O, with amorphous In₃GaZn₂O₈", "HSE06": 1.75, "HISS": 1.91, "r²SCAN": 1.58}], "agreement": {"margin": 0.05, "all methods": {"on_each_member's_sign": {"agree": 3, "disagree": 0}, "on_each_pair's_order": {"agree": 3, "disagree": 0}}, "HISS against HSE06": {"on_each_member's_sign": {"agree": 3, "disagree": 0}, "on_each_pair's_order": {"agree": 3, "disagree": 0}, "mean_difference": 0.0933, "mean_absolute_difference_as_percent_of_the_mean_size": 6.5, "mean_absolute_difference_in_changes_between_members_as_percent_of_their_mean_size": 15.6}, "r²SCAN against HSE06": {"on_each_member's_sign": {"agree": 3, "disagree": 0}, "on_each_pair's_order": {"agree": 3, "disagree": 0}, "mean_difference": -0.15, "mean_absolute_difference_as_percent_of_the_mean_size": 10.4, "mean_absolute_difference_in_changes_between_members_as_percent_of_their_mean_size": 5.2}}}, {"quantity": "the reaction energy, in eV", "methods_and_checks": ["Plane-wave PAW DFT, with waves that fade out about a cutoff of 510 eV and end at 561, the one k-point (¼, ¼, ¼) and 0.01 eV of Gaussian smearing. A learned potential proposed each route, and r²SCAN and HSE06 each relaxed its ends and its elastic band, unless a member's note says otherwise. The other hybrids are single points on HSE06's path, and the other functionals on r²SCAN's. Each member has its own lowest route, so the partner atoms can differ, as well as what the series changes. A route has a start and an end. Each is this route's own local minimum, with the reactants or the products side by side, and their lowest form can lie well under it. Against 10 measured activation energies of H₂'s reaction with dangling bonds and of the H's loss, with zero-point terms, HSE06 was 0.35 eV off on average (16% of their size). That missed our marks, but beat predicting no change between like cases. The others' mean misses were: HISS 0.36 eV (17%), r²SCAN 0.39 eV (18%). At the Si and Ge of a channel, its barriers counted from H₂ in the gas were on average 0.33 eV too low (21%), and its energies to free an H atom 0.48 eV too high (18%). Some of the measured barriers count from H₂ dissolved in the oxide, which could move that first error by 0.1 eV (6%) either way. Those are all in Si, SiGe, SiC or SiO₂, and no other material's, passivant's or step's energy was checked."], "members": [{"member": "25%: a vacancy of O, with amorphous InGa₃Zn₂O₈", "note": "In HSE06 and r²SCAN the program warned that an end may lie above its minimum, which would make the barrier from it too low. In HSE06 and r²SCAN the path dips at least 0.06 eV under its end on that side of the top, so the barrier from that dip is higher. The two paths differ in whether Zn49–O80, Zn42–O195, Zn49–Zn55, Zn49–O88 and Ga32–O135 change, so some of the functionals' spread may come from that.", "HSE06": 0.16, "HISS": 0.31, "r²SCAN": 0.23}, {"member": "50%: a vacancy of O, with amorphous InGaZnO₄", "note": "In r²SCAN another route's end, with the products placed otherwise, lies 0.31 eV under this one's, so the barrier from there is that much higher.", "HSE06": 0.57, "HISS": 0.74, "r²SCAN": 0.66}, {"member": "75%: a vacancy of O, with amorphous In₃GaZn₂O₈", "HSE06": -0.09, "HISS": 0.03, "r²SCAN": -0.07}], "agreement": {"margin": 0.05, "all methods": {"on_each_member's_sign": {"agree": 2, "disagree": 0, "too_close_to_tell": 1}, "on_each_pair's_order": {"agree": 3, "disagree": 0}}, "HISS against HSE06": {"on_each_member's_sign": {"agree": 2, "disagree": 0, "too_close_to_tell": 1}, "on_each_pair's_order": {"agree": 3, "disagree": 0}, "mean_difference": 0.147, "mean_absolute_difference_as_percent_of_the_mean_size": 53.7, "mean_absolute_difference_in_changes_between_members_as_percent_of_their_mean_size": 7.6}, "r²SCAN against HSE06": {"on_each_member's_sign": {"agree": 3, "disagree": 0}, "on_each_pair's_order": {"agree": 3, "disagree": 0}, "mean_difference": 0.06, "mean_absolute_difference_as_percent_of_the_mean_size": 22.0, "mean_absolute_difference_in_changes_between_members_as_percent_of_their_mean_size": 10.6}}}]}